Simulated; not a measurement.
{"formula": "Er2MgSe4", "space_group": "Fd-3m", "property": "point defect", "of": {"defect": "Mg on Er's site"}, "method": {"name": "HSE06 supercell at one k-point, with the atoms held where r²SCAN+rVV10 left them after a search in PBEsol, and corrected for its size", "program": "VASP 6.6.1, with our DFT code for the band gap and the permittivities, and pydefect 0.10.1 for the correction", "known_error": "This sort of defect wasn't checked systematically, but donors' levels deeper than 0.1 eV were 0.3 eV from measured ones on average, and anion vacancies' 0.5 eV; it binds localised holes less deeply than our study in r²SCAN, by up to 2 eV in the widest gaps."}, "notes": ["Charges from +1 to −1 were calculated, in a supercell of 56 atoms whose images lie 11.5 Å apart. There, at one mean-value k-point, away from Γ, VASP relaxed seven defect structures with PBEsol, and then, with r²SCAN+rVV10, the best at each charge that the defect held. A relaxation stops, often at its first step in the second functional, once it is predicted to gain under 4 meV more in the first or 8 meV in the second, and that gain is counted. One that runs out of steps may have up to 50 meV left. The size correction (after Kumagai and Oba) uses a static permittivity of 12.3.", "Only the nearest neighbours are listed, so longer bonds may be left out.", "The remaining notes are on the crystal's structure and ground state.", "Er is calculated as trivalent, with its 4f electrons held in the core, so their moment and levels are left out. Its PAW file is pslibrary's, regenerated with an added f projector that was set by agreement with VASP.", "The gap in r²SCAN+rVV10 is typically 20 to 30% too narrow, by our tests."], "caution": "Some of these results are doubtful; see the notes after them.", "structure": {"origin_choice": 2, "cell": {"a": 11.488}, "sites": [["Er", "16c", 0, 0, 0], ["Mg", "8b", 0.375, 0.375, 0.375], ["Se", "32e", 0.2452, 0.2452, 0.2452]], "relaxed_in": "r²SCAN+rVV10", "starting_structure": "a calculated one from the Materials Project"}, "values": {"host_band_gap_eV": 2.18, "stable_charges": [0, -1], "further_charges_may_be_stable": true, "transition_levels": [{"charges": "0/-1", "above_valence_band_eV": null, "below_conduction_band_eV": null}]}, "ground_state": {"method": "r²SCAN+rVV10", "program": "our DFT code", "energy_above_hull_meV_per_atom": 4, "magnetic_order_without_4f_moments": "none"}, "notes_on_the_results": {"notes": ["VASP then ran HSE06 on two of the defect's structures and on the perfect cell, with the atoms held. Those are the states that were stable in r²SCAN or might become so, and the hybrid hasn't tested any other charge. The valence-band top is the perfect cell's highest level, moved by r²SCAN's step from its k-point to the true top, and the gap of 2.2 eV is HSE06's by our DFT code. The 4f electrons of Er are held in the core, so any band edge, level or trapping that they would bring is left out.", "As the Fermi level rises through the gap, the defect's charge goes from 0 to −1. (0/−1) isn't settled: at a charge of 0, the study in r²SCAN, with self-interaction taken out, traps its hole, and the hybrid binds it less than that study does, and by under 0.6 eV if at all, on a structure from that study. It isn't known whether the defect can turn positive.", "Counting from the valence-band top, the study from r²SCAN+rVV10's energies, in the same gap, has (0/−1) at 0.37 eV. That study's energy at a charge of 0 isn't plain r²SCAN's, whose self-interaction tends to spread a carrier. The trapped hole's energy is taken from its orbital, as calculated in the same structure without that carrier.", "At a charge of −1, it has 6 Se at 2.77 Å, where Er had 6 Se at 2.82 Å.", "With self-interaction taken out, the study in r²SCAN traps a hole 0.37 eV from the valence-band top, at a charge of 0. Methods can differ by half an eV or more on such a carrier, even on one structure.", "These further numbers aren't settled. A state at a charge of 0 isn't counted, since a carrier is bound less than in r²SCAN with its self-interaction taken out. If it is counted, then by HSE06's own states, at 0 and −1, (0/−1) lies 0.10 eV above the valence-band top. The energy of so spread a hole depends on the cell. At its one k-point, the perfect crystal's highest filled level lies 0.10 eV below the valence-band top, and the hole gains up to 0.09 eV by exchange with itself.", "No starting structure put a second hole into the first one's distortion, so a state with two may lie lower than any here, which would deepen its level or add one.", "The remaining notes are on the crystal's structure and ground state.", "Learned potentials relaxed some other structures of this formula and put them higher, and DFT didn't calculate them, so one may still be lower."]}, "run_times": {"this_property": ["Our DFT code, r²SCAN single point, 2 runs (14 atoms): 7 s (3×3×3 k-mesh) and 19 s (5×5×5 k-mesh) on 4 vCPUs.", "Our DFT code, r²SCAN single point with band energies, 3 runs (14 atoms): from 10 s (3×3×3 k-mesh, bands at 2 k-points) to 14 s (3×3×3 k-mesh, bands at 22 k-points) on 4 vCPUs, summing to 36 s.", "Our DFT code, HSE06 single point (14 atoms, 3×3×3 k-mesh): 22 s on 16 vCPUs (AMD EPYC).", "Our DFT code, r²SCAN DFPT Γ-point phonons, permittivity and Born charges with their ground state (14 atoms, 4×4×4 k-mesh, 6×6×6 k-mesh for the field's response in a reduced basis): 4.2 min on 16 vCPUs (AMD EPYC).", "pydefect, finite-size charge corrections, 13 runs: 2 to 3 s each on 4 vCPUs, summing to 28 s.", "Its runs, timed or not, include those on the perfect crystal, and the semilocal search for the defect's structures."]}}